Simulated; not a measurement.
{"formula": "Co4TeO8", "space_group": "P-1", "property": "Bader charges", "method": {"name": "r²SCAN+U (U = 2.3 eV on Co), with Bader's analysis of the density", "program": "our DFT code", "known_error": "In our tests on over 100 crystals, our DFT code's and VASP's mean charges of an element differed by 0.01 e in the median, and by about 0.3 e at most, in perchlorates, where our DFT code's match a calculation with all the electrons."}, "notes": ["Sites are numbered by element in the order of the structure's list, and are given only where an element's atoms differ by 0.05 e or more.", "A Bader charge is not an oxidation state: in a salt it's usually smaller, and in an alloy it also counts how the atoms share the space.", "Our own script averages the atoms' charges, and gives any maximum of the density on a bond between two like atoms of a non-metal or metalloid to those atoms.", "The values leave out spin–orbit coupling.", "The remaining notes are on the crystal's structure and ground state.", "In our tests on oxides, the gap in r²SCAN with a U missed measured ones by 0.5 eV on average, and was about as often too wide as too narrow.", "r²SCAN+U can choose the wrong magnetic order, or give one to a crystal that really has none.", "With a U, an order of the d orbitals can distort a crystal far more than it really does."], "values": {"mean_charges_e": {"Co": 1.48, "Te": 3.32, "O": -1.15}, "charges_of_unlike_sites_e": {"Co1": 1.55, "Co2": 1.49, "Co3": 1.54, "Co4": 1.44, "Co5": 1.55, "Co6": 1.43, "Co7": 1.42, "O1": -1.11, "O2": -1.12, "O3": -1.11, "O4": -1.11, "O5": -1.18, "O6": -1.19, "O7": -1.19, "O8": -1.23}, "mean_basin_volumes_Å3": {"Co": 8.8, "Te": 8.6, "O": 13.3}}, "structure": {"cell": {"a": 5.88, "b": 6.029, "c": 10.082, "alpha": 91.23, "beta": 102.61, "gamma": 119.11}, "sites": [["Co", "1a", 0, 0, 0], ["Co", "1b", 0, 0, 0.5], ["Co", "1c", 0, 0.5, 0], ["Co", "1d", 0.5, 0, 0], ["Co", "1g", 0, 0.5, 0.5], ["Co", "1h", 0.5, 0.5, 0.5], ["Co", "2i", 0.0075, 0.2526, 0.7495], ["Te", "1e", 0.5, 0.5, 0], ["Te", "1f", 0.5, 0, 0.5], ["O", "2i", 0.1883, 0.346, 0.5919], ["O", "2i", 0.188, 0.8458, 0.0932], ["O", "2i", 0.2406, 0.4033, 0.1066], ["O", "2i", 0.2441, 0.9008, 0.6084], ["O", "2i", 0.2589, 0.1035, 0.3889], ["O", "2i", 0.2662, 0.151, 0.8971], ["O", "2i", 0.2678, 0.6529, 0.3969], ["O", "2i", 0.2861, 0.6123, 0.8816]], "relaxed_in": "r²SCAN+U (U = 2.3 eV on Co)", "starting_structure": "a calculated one from the Materials Project"}, "ground_state": {"method": "r²SCAN+U", "program": "our DFT code", "energy_above_hull_meV_per_atom": 136, "magnetic_order": "ferrimagnetic"}, "notes_on_the_results": {"notes": ["The remaining notes are on the crystal's structure and ground state.", "The crystal's relaxation began in space group C2/m with 26 atoms in the primitive cell, and didn't keep that symmetry."]}, "run_times": {"this_property": ["Our DFT code, r²SCAN+U single point with Bader charges (26 atoms, 144 k-points, spin-polarised): 94 s on 16 vCPUs (AMD EPYC)."]}}